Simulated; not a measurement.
{"formula": "Mn2Co4GaGe", "space_group": "R-3m", "property": "magnetic ground state among collinear orders", "method": {"name": "r²SCAN", "program": "dft", "known_error": "On metals of V to Ni other than oxides and halides in our tests, it told rightly whether a magnet has a net moment or is an antiferromagnet in 82 of 96, made strong magnets' net moments 14% too large on average, and gave moments to 13 of 22 that have no magnetic order. Its competing phases and elements may have used any of our builds. Put on one zero, their energies agreed within 0.13 meV per atom in nine of ten, but about one magnetic run in fifty ended in another state."}, "notes": ["The moments are spins alone, and a site's is that within a sphere whose radius is about 0.4 of its atom's shortest bond.", "A label such as Co1 counts that element's sites, in the structure's order.", "The polarisation is averaged over about 0.1 eV.", "Moments that are too large can reverse the polarisation's sign, as they do in iron.", "In our tests r²SCAN made most magnetic metals' net moments too large, a few by over half. A weak moment can be several times too large, and even a large one may not be real."], "caution": "Some of these results are doubtful; see the notes after them.", "structure": {"cell": {"a": 4.016, "c": 19.672}, "sites": [["Mn", "6c", 0, 0, 0.2513], ["Co", "6c", 0, 0, 0.1261], ["Co", "6c", 0, 0, 0.3762], ["Ga", "3a", 0, 0, 0], ["Ge", "3b", 0, 0, 0.5]], "relaxed_in": "r²SCAN", "starting_structure": "a calculated one from the Materials Project"}, "values": {"magnetic_order": "ferromagnetic", "kind_of_order_is_decided_in_this_method": true, "net_moment_μB_per_formula_unit": 9.29, "magnetisation_T": 1.18, "site_moments_μB": {"Mn": 3.05, "Co1": 0.89, "Co2": 0.99, "Ga": -0.08, "Ge": -0.05}, "spin_polarisation_at_fermi_level_percent": 56, "list_of_orders": [{"order": "parallel spins", "energy_meV_per_magnetic_atom": 0}, {"order": "spins opposed in none of the Co2–Mn pairs at 2.45 Å, 1/4 of the Co1–Mn pairs at 2.47 Å and all of the Co1–Co1 pairs at 2.81 Å", "energy_meV_per_magnetic_atom": 42}, {"order": "spins opposed in 1/4 of the Co2–Mn pairs at 2.45 Å, none of the Co1–Mn pairs at 2.47 Å and none of the Co1–Co1 pairs at 2.81 Å", "energy_meV_per_magnetic_atom": 54}]}, "ground_state": {"method": "r²SCAN", "program": "dft", "energy_above_hull_meV_per_atom": 0}, "notes_on_the_results": {"notes": ["By their coarse meshes of k-points, the list's energies can be several meV off.", "This is the lowest state found from 32 collinear starts. The list's distances and energies, per Mn or Co atom, are from rougher runs with fewer k-points, on the structure relaxed from parallel spins. With the two compared states relaxed and with the full k-points, the best other state of short period (spins opposed in 1/4 of the Co2–Mn pairs at 2.45 Å, 1/4 of Co1–Mn at 2.47 Å and 1/3 of Co1–Co1 at 2.81 Å) lies 89 meV per Mn or Co atom higher. An order that turns over less often, as with two layers up and two down, or unevenly, as with one spin in four, lies closer to parallel spins, at +32 meV per Mn or Co atom with the full k-points, but isn't counted as the best other state. At least one more order whose period is longer than the shortest in its direction lies closer too, and isn't counted either. The list leaves out further states, from +101 up."]}}